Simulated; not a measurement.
{"reaction": "GeMe3(nBu) → GeHMe3 + C4H8", "what": "β-Hydride elimination from nBu in butyltrimethylgermane, in the gas", "ligands": {"Me": "methyl", "nBu": "butyl"}, "about": "Each species is calculated as one uncharged molecule in vacuum, in its lowest form found, whatever its form in a real solid, liquid or vapour. Molecules are chosen to fill series, and some have never been made.", "series": ["β-Hydride elimination from nBu in MMe3(nBu), in the gas", "β-Hydride elimination from X in GeMe3X, in the gas"], "method": {"program": "The DFT code, in Gaussian basis sets, with all electrons and scalar relativity (X2C).", "structures": "Shapes, conformers and spins were searched with the learned potential OrbMol-v2. The lowest few of each spin were then relaxed in PBE0-D3(BJ), which also gave the harmonic vibrations. That used x2c-TZVPPall on C and H, and the energies' basis on other atoms.", "energies": "Single points on those structures, each with a search for lower electronic states, in x2c-TZVPPall (quadruple zeta from K on) with added diffuse functions, and with no counterpoise correction. Open shells are unrestricted, and so is a singlet where that lowers it. Each species has the spin that is lowest in ωB97M-V, which is the main method. ωB97M(2) is a double hybrid.", "CCSD(T)": "On restricted Hartree–Fock orbitals, in x2c-TZVPPall, plus MP2's change on going to x2c-QZVPPall with added diffuse functions. Hf to Hg instead have cc-pwCVTZ-PP and cc-pwCVQZ-PP, with core potentials. The valence is correlated, with any shells just under it, and the rest is frozen. It isn't extrapolated to a complete basis.", "thermal_terms": "An ideal gas at 1 bar, of rigid rotors with PBE0-D3(BJ)'s unscaled harmonic vibrations. The entropy of modes under about 100 cm⁻¹ is damped by Grimme's formula. Only one conformer counts, so entropies and free energies of floppy molecules are rough. All the methods share these terms, and the spin–orbit shift.", "charges_and_bond_orders": "Intrinsic charges and spin populations come from the DFT code's own form of intrinsic atomic orbitals, and bond orders are Wiberg–Mayer indices in similar orbitals.", "spin_orbit_coupling": "Only degenerate radicals' first-order lowering is counted, from their PBE0 orbitals, or for a free atom from the DFT code's built-in PBE atom."}, "check_against_measurements": "This kind of step is unchecked, as the check had no such case. On 16 measured enthalpies of reductive elimination (of H2, CH4, SiH4 or a halogen, mostly from groups 13 and 14), ωB97M-V is off by a mean of 11 kJ/mol (3.7%), and passes the marks that were set beforehand.", "check_of_the_search": "Of 139 random reactions that were searched again, with 2.5 times the effort and other random starts, 0 of 263 species and 2 of 32 saddles came out over 4 kJ/mol lower. The largest fall in a barrier was 41 kJ/mol (13%). The reaction enthalpies moved by a mean of 0.1 kJ/mol (0.04%). That leaves out 1 whose repeat hadn't ended.", "products_less_reactants": {"enthalpy_at_298_K_kJ_per_mol": {"ωB97M-V": 107.6, "PBE0-D3(BJ)": 117.3, "r²SCAN-D4": 108.0, "ωB97M(2)": 110.0, "CCSD(T)": 107.9}, "agreement": "The 5 values agree on its sign. They span 10 kJ/mol, or 9% of ωB97M-V's.", "its_parts_kJ_per_mol": {"ωB97M-V electronic energy": 122.5, "spin–orbit shift": 0.0, "PBE0-D3(BJ) zero-point energy": -14.9, "heating to 298 K": 0.0}, "PBE0-D3(BJ)_entropy_at_298_K_J_per_mol_K": 161, "ωB97M-V_Gibbs_energy_at_1_bar_kJ_per_mol": {"298 K": 60, "500 K": 24, "700 K": -11}, "D3(BJ)_dispersion's_part_of_PBE0's_value_kJ_per_mol": 13.0}, "barrier": {"path": "One step, in the reactant's spin, in which a hydrogen moves from the ligand's β carbon to the centre, through a four-membered ring. No other mechanism was searched, and one may be faster.", "search": "It's the lowest found in 24 tries with the learned potential OrbMol-v2, refined in PBE0-D3(BJ). Only the potential's own saddle, which lies close by, was followed downhill to both sides.", "check_against_measurements": "This reaction counts as unchecked, as the check had too few cases like it. A check on 9 measured activation energies (of β-hydride elimination from alkyls of B, Al and Ga, and of the decay of SiH4, Si2H6 and GeH4) missed its marks, as only 5 gave a saddle in PBE0. With ωB97M-V added for such saddles, 9 of the same cases give one, and ωB97M-V is off by a mean of 10 kJ/mol (6.3%), and most on Si2H6, whose saddle lies under its products. Its changes between like molecules are 83% off, and too few are clear for a verdict.", "from_the_separate_reactants_to_the_saddle_without_tunnelling": {"enthalpy_at_298_K_kJ_per_mol": {"ωB97M-V": 376.2, "PBE0-D3(BJ)": 366.3, "r²SCAN-D4": 354.8, "ωB97M(2)": 382.9, "CCSD(T)": 381.7}, "agreement": "The 5 values agree on its sign. They span 28 kJ/mol, or 7% of ωB97M-V's.", "its_parts_kJ_per_mol": {"ωB97M-V electronic energy": 396.4, "spin–orbit shift": 0.0, "PBE0-D3(BJ) zero-point energy": -19.8, "heating to 298 K": -0.4}, "PBE0-D3(BJ)_entropy_at_298_K_J_per_mol_K": 2, "ωB97M-V_Gibbs_energy_at_1_bar_kJ_per_mol": {"298 K": 376, "500 K": 375, "700 K": 373}, "D3(BJ)_dispersion's_part_of_PBE0's_value_kJ_per_mol": -5.4}, "saddle_in_PBE0-D3(BJ)": {"imaginary_wavenumber_cm⁻¹": 854, "breaking": [{"bond": "C–H", "length_Å": 1.698, "order": 0.22}, {"bond": "Ge–C", "length_Å": 2.408, "order": 0.28}], "forming": [{"bond": "Ge–H", "length_Å": 1.743, "order": 0.41}], "moving_hydrogen's_intrinsic_charge_e": -0.21, "centre's_intrinsic_charge_e": 1.06, "atoms_Å": "Ge 0.000 0.000 0.000; C -1.527 -0.489 -1.194; H -1.895 -1.489 -0.967; H -1.165 -0.471 -2.228; H -2.345 0.225 -1.094; C 0.396 1.840 -0.560; H 1.467 2.026 -0.489; H -0.119 2.538 0.101; H 0.049 2.011 -1.581; C 1.258 -1.474 -0.314; H 1.089 -2.249 0.435; H 1.101 -1.908 -1.303; H 2.283 -1.117 -0.215; C 1.080 1.802 3.559; C -0.319 1.417 3.119; C -0.463 0.083 2.454; C -1.615 -0.269 1.766; H 1.739 1.941 2.702; H 1.060 2.731 4.132; H 1.518 1.028 4.194; H -0.979 1.358 3.995; H -0.755 2.188 2.478; H 0.121 -0.720 2.896; H 0.890 0.339 1.459; H -1.901 -1.306 1.658; H -2.347 0.486 1.510"}}, "rates": {"method": "Transition-state theory for this one path, with no tunnelling or recrossing. It's capped where the step or its reverse would outrun the collisions of hard spheres 5 Å across. It's the forward rate alone, in the high-pressure limit, so a small molecule at a reactor's pressure can be far slower, and a surface far faster. The rates aren't checked against measurements, and an error of 10 kJ/mol changes one 8-fold at 300 °C. The methods share their entropies, whose error can be tenfold too, and isn't in the spread.", "200 °C": {"log10_of_the_rate_per_s": {"ωB97M-V": -28.4, "PBE0-D3(BJ)": -27.3, "r²SCAN-D4": -26.0, "ωB97M(2)": -29.1, "CCSD(T)": -29.0}, "spread_across_methods_in_powers_of_ten": 3.1, "in_ωB97M-V": {"set_by": "the saddle", "ΔH_kJ_per_mol": 377, "log10_of_the_prefactor_of_exp(−ΔH/RT)_per_s": 13.2}}, "300 °C": {"log10_of_the_rate_per_s": {"ωB97M-V": -21.0, "PBE0-D3(BJ)": -20.1, "r²SCAN-D4": -19.1, "ωB97M(2)": -21.6, "CCSD(T)": -21.5}, "spread_across_methods_in_powers_of_ten": 2.6, "in_ωB97M-V": {"set_by": "the saddle", "ΔH_kJ_per_mol": 377, "log10_of_the_prefactor_of_exp(−ΔH/RT)_per_s": 13.4}}, "400 °C": {"log10_of_the_rate_per_s": {"ωB97M-V": -15.8, "PBE0-D3(BJ)": -15.1, "r²SCAN-D4": -14.2, "ωB97M(2)": -16.4, "CCSD(T)": -16.3}, "spread_across_methods_in_powers_of_ten": 2.2, "in_ωB97M-V": {"set_by": "the saddle", "ΔH_kJ_per_mol": 378, "log10_of_the_prefactor_of_exp(−ΔH/RT)_per_s": 13.5}}}, "species": [{"species": "GeMe3(nBu)", "name": "butyltrimethylgermane", "formula": "C7H18Ge", "spin": "singlet", "starts_relaxed": {"by the learned potential": 32, "by DFT, until clearly higher": 3}, "in_PBE0-D3(BJ)": {"bonds_to_the_centre": [{"ligand": "Me", "count": 3, "distances_Å": {"Ge–C": 1.952}, "bond_order": 0.91, "relaxed_force_constant_N_per_m": 256, "ligand's_intrinsic_charge_e": -0.26}, {"ligand": "nBu", "count": 1, "distances_Å": {"Ge–C": 1.959}, "bond_order": 0.89, "relaxed_force_constant_N_per_m": 250, "ligand's_intrinsic_charge_e": -0.24}], "angles_degrees": {"C–Ge–C": [109, 110]}, "centre's_charge_e": {"intrinsic": 1.02, "Bader": 1.6}, "dipole_moment_D": 0.11, "highest_filled_level_eV": -7.52, "orbital_gap_eV": 7.26, "zero_point_energy_kJ_per_mol": 609.0, "entropy_at_298_K_J_per_mol_K": 479, "strongest_harmonic_infrared_bands_[cm⁻¹,km/mol]": [[606, 54], [837, 145], [3040, 50], [3114, 89], [3143, 69]], "atoms_Å": "Ge 0.000 0.000 0.000; C -1.477 -0.597 -1.128; H -1.968 -1.466 -0.687; H -1.114 -0.874 -2.119; H -2.218 0.195 -1.243; C 0.856 1.553 -0.819; H 1.221 1.303 -1.816; H 1.702 1.888 -0.218; H 0.147 2.378 -0.908; C 1.309 -1.439 0.175; H 2.156 -1.122 0.786; H 0.856 -2.314 0.644; H 1.687 -1.733 -0.805; C 0.911 1.853 5.053; C -0.164 1.352 4.104; C 0.379 0.984 2.732; C -0.688 0.485 1.769; H 1.402 2.744 4.655; H 0.499 2.110 6.031; H 1.683 1.095 5.207; H -0.663 0.478 4.536; H -0.941 2.115 3.987; H 1.157 0.222 2.853; H 0.884 1.859 2.306; H -1.191 -0.394 2.185; H -1.462 1.247 1.634"}}, {"species": "GeHMe3", "name": "trimethylgermane", "formula": "C3H10Ge", "spin": "singlet", "starts_relaxed": {"by the learned potential": 16, "by DFT, until clearly higher": 1}, "in_PBE0-D3(BJ)": {"bonds_to_the_centre": [{"ligand": "H", "count": 1, "distances_Å": {"Ge–H": 1.539}, "bond_order": 0.93, "relaxed_force_constant_N_per_m": 255, "ligand's_intrinsic_charge_e": -0.12}, {"ligand": "Me", "count": 3, "distances_Å": {"Ge–C": 1.95}, "bond_order": 0.93, "relaxed_force_constant_N_per_m": 259, "ligand's_intrinsic_charge_e": -0.25}], "angles_degrees": {"C–Ge–C": [110], "C–Ge–H": [109]}, "centre's_charge_e": {"intrinsic": 0.86, "Bader": 1.55}, "dipole_moment_D": 0.51, "highest_filled_level_eV": -8.25, "orbital_gap_eV": 8.06, "zero_point_energy_kJ_per_mol": 308.7, "entropy_at_298_K_J_per_mol_K": 348, "strongest_harmonic_infrared_bands_[cm⁻¹,km/mol]": [[601, 93], [845, 185], [863, 59], [2094, 179], [3147, 56]], "atoms_Å": "Ge 0.000 0.000 0.000; H 0.802 0.991 -0.862; C -1.352 0.980 1.007; H -0.884 1.719 1.659; H -1.932 0.293 1.624; H -2.035 1.498 0.332; C -0.859 -1.306 -1.164; H -1.434 -2.017 -0.569; H -0.113 -1.858 -1.738; H -1.536 -0.812 -1.862; C 1.216 -0.905 1.227; H 0.664 -1.613 1.847; H 1.983 -1.451 0.678; H 1.708 -0.184 1.881"}}, {"species": "C4H8", "name": "1-butene", "formula": "C4H8", "smiles": "C=CCC", "spin": "singlet"}], "run_times": ["search over shapes, conformers and spins, with the learned potential OrbMol-v2, 3 runs (12 to 26 atoms): 31 to 203 s each on 4 vCPUs (AMD EPYC).", "PBE0-D3(BJ) relaxations and vibrations, in the DFT code (26 atoms): 402 s on 8 vCPUs (AMD EPYC).", "single points in four functionals, with PBE0's charges and bond orders, in the DFT code, 2 runs (26 atoms): 177 to 207 s each on 8 vCPUs (AMD EPYC).", "PBE0-D3(BJ) relaxations and vibrations, in the DFT code, 2 runs (12 to 14 atoms): 38 to 91 s each on 4 vCPUs (AMD EPYC).", "single points in four functionals, with PBE0's charges and bond orders, in the DFT code, 2 runs (12 to 14 atoms): 33 to 69 s each on 4 vCPUs (AMD EPYC).", "CCSD(T) in a triple-zeta basis, and MP2 in a quadruple-zeta one, in the DFT code, 2 runs (26 atoms): 22 to 24 s each on one H200.", "CCSD(T) in a triple-zeta basis, and MP2 in a quadruple-zeta one, in the DFT code (14 atoms): 48 s on 16 vCPUs (AMD EPYC).", "CCSD(T) in a triple-zeta basis, and MP2 in a quadruple-zeta one, in the DFT code (12 atoms): 26 s on 8 vCPUs (AMD EPYC).", "search for the saddle point, with the learned potential OrbMol-v2 (26 atoms): 923 s on 4 vCPUs (AMD EPYC).", "PBE0-D3(BJ) saddle search and vibrations, in the DFT code (26 atoms): 125 s on 8 vCPUs (AMD EPYC)."]}